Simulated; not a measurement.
{"fragment": "OH", "formula": "HO", "covered_by": "F*, 16 in the cell, or 14.6 a nm²", "face": "Ir(211)", "about": "Part of a network of reactions for the thermal atomic layer deposition of Ir on itself. The slab was cut from the crystal at rev-vdW-DF2's lattice (a = 3.859 Å), and is 8.5 Å thick, with its lowest 50% of atoms held. It has (111) terraces three atoms wide, between (100) steps. In rev-vdW-DF2's tests of this slab with Cl, CO and an adatom, a finer k-mesh than the energies' moved an energy of adsorption by up to 0.008 eV (0.4%), a wider cell (where the site was the same) by 0.009 eV (0.5%), and more held layers by 0.02 eV (1.2%), where the percentages are of those energies' mean size.", "method": "Plane-wave PAW DFT in our DFT code. rev-vdW-DF2 made the structures and vibrations, from starts that learned potentials proposed, and r²SCAN+rVV10, optB88-vdW and RPBE are single points on those structures. optB88-vdW is close kin to rev-vdW-DF2, so their agreement shows little. RPBE has no dispersion, so it binds large fragments too weakly, to the slab and to each other. A star marks what is adsorbed. Energies are electronic, with no zero-point energy unless they say so. PET-MAD ran with D3 dispersion. The slab is Ir72, with its lowest 36 atoms held, in a cell of 1.09 nm² by 22.5 Å, with a dipole correction. Its k-mesh is 2×2 shifted for structures and 3×3 shifted for energies, which are extrapolated from a Gaussian smearing of 0.2 eV. Each energy had a search for lower electronic states. rev-vdW-DF2's also tested for a magnet, and the other methods have spin only where it found one. In a bond or a structure the slab's atoms are marked (s) and the layer's (l), and z is from the slab's highest atom under the layer alone. Atoms count as bonded within 1.22 times the sum of their covalent radii plus 0.1 Å, and hollows of different stacking aren't told apart. Wavenumbers are with the slab held still, so by the reduced mass the stretch of a bond to one of its atoms is too low, by up to about half where that atom is much the lighter. The layer is held still too, so the stretch of a heavy atom's bond to one of its light atoms can be several times too low. The layer's copies are spectators, and whatever the equation names is added to them. Every structure has that same count, which stay whole on the slab but are arranged anew, and its energy is taken against the layer alone, as its own search arranged it, which needn't be the lowest way. What is added can squeeze the spectators into the rest of a small cell, which can cost more than on a wide face at this coverage. Only a metal atom that is added, bare or in a complex, may bond to spectators, and not if one of its ligands is their like. Any other bond to one counts as another species, and so as another step. Whether such a layer would form, or last at a process's temperature, isn't tested here.", "the_layer_alone_in_rev-vdW-DF2": {"copies_by_their_bonds": {"F to 2 Ir": 10, "F to 1 Ir": 6}}, "known_errors": ["Against 9 binding energies of H, O and small molecules on Ru, Rh and Ir, derived from measurements, the mean absolute error was 0.33 eV (29% of the mean size) in rev-vdW-DF2, 0.49 (43%) in r²SCAN+rVV10, 0.33 (29%) in optB88-vdW and 0.29 (25%) in RPBE. In rev-vdW-DF2, all of them were too strong. RPBE's error is mostly that of NH₃ and two alkanes, which it binds too weakly or not at all. In rev-vdW-DF2, 7 differences between them of over 0.2 eV (0.61 on average) were 25% off, and 100% had the right sign. So rev-vdW-DF2 missed our pass mark (0.2 eV and 25%, with differences under 50% off and 85% right in sign). Trends between faces are barely tested. No measured case had a halogen, a precursor or a large ligand, or was on Mo or a compound.", "That check is of clean faces. Among spectators only two values were checked, water's binding among O on Ru and CO's barrier to burning among O on Rh (with 0.44 of a layer, against the measured 0.5), and the mean absolute error was 0.18 eV (20% of the mean size) in rev-vdW-DF2, 0.33 (37%) in r²SCAN+rVV10, 0.18 (21%) in optB88-vdW and 0.27 (30%) in RPBE. These are too few for a pass.", "A lower arrangement may exist. A fragment that is no step's reactant has seldom had such a start.", "Of 161 random states and tops on covered faces, a search twice as long from another seed found one lower by over 0.1 eV for 29 (18%), by 1.12 eV at most, and only a higher one for 25. It found one for 1 of the 2 that had none.", "In 14 random cases with no spin in the narrower cells, VASP's r²SCAN+rVV10 gave the saddles' heights over their two ends within 0.008 eV of this program's on average (1.0% of their mean size), and 0.04 eV at worst."], "search": "The learned potential PET-MAD relaxed 68 starts, and then 32 changes to the lowest. Some were set aside, as it bonded to a spectator (8 starts); a spectator rose out of contact with the slab (2 starts). Another learned potential relaxed the lowest again. DFT relaxed 3 of the proposed structures.", "reaction": "H2O(g) → OH* + 0.5 H2(g)", "its_energy_eV": {"covered": {"rev-vdW-DF2": 0.3, "r²SCAN+rVV10": 0.07, "optB88-vdW": 0.3, "RPBE": 1.06, "range": "0.99 eV, 229% of their mean size (0.23 eV without RPBE)", "signs": "agree"}, "clean": {"rev-vdW-DF2": -0.68, "r²SCAN+rVV10": -0.83, "optB88-vdW": -0.71, "RPBE": -0.3}}, "rise_from_the_clean_face_eV": {"rev-vdW-DF2": 0.98, "r²SCAN+rVV10": 0.89, "optB88-vdW": 1.01, "RPBE": 1.36, "range": "0.47 eV, 44% of their mean size (0.12 eV without RPBE)", "signs": "agree"}, "in_rev-vdW-DF2": {"bonded": "O to 2 Ir", "bonded_on_the_clean_face": "O to 2 Ir", "bonds_to_the_slab_Å": {"O1–Ir(s)": [2.06, 2.06]}, "own_bonds_Å": {"O1–H2": 1.01}, "bader_charge_e": -0.25, "bader_charges_e": {"O1": -0.88, "H2": 0.63}, "work_function_eV": {"the_layer_alone": 7.88, "with_it": 7.67}, "wavenumbers_cm-1": "275 375 477 968 1005 3096", "to_the_nearest_spectators_Å": ["H2–F(l) 1.65", "O1–F(l) 2.74", "O1–F(l) 2.76"], "structure_Å": "O1 0.00 0.00 1.53; H2 -0.61 -0.76 1.78; Ir(s) -1.00 0.98 0.02; Ir(s) 1.16 -0.71 -0.01; F(l) -1.56 -1.91 1.07; F(l) 2.37 0.88 0.47; F(l) -2.09 1.79 1.61"}, "run_times": ["a search for a fragment's layers with the learned potential PET-MAD (98 atoms): 3,313 s on 16 vCPUs (AMD EPYC).", "anneals by molecular dynamics, and relaxations with a learned potential, and not DFT (88 atoms): 56 s on one shared H100.", "relaxations with a learned potential, and not DFT, 2 runs (88 to 90 atoms): 1 s each on one shared H100.", "rev-vdW-DF2 relaxation of a slab in our DFT code, 8 runs (88 to 90 atoms): 73 to 156 s each on 16 vCPUs (AMD EPYC, Intel Xeon).", "rev-vdW-DF2 single point on a slab in our DFT code, with a search for lower electronic states, 4 runs (88 to 90 atoms): 28 to 853 s each on 16 vCPUs (AMD EPYC, Intel Xeon).", "a search for a fragment's poses with the learned potential PET-MAD (74 atoms): 89 s on 16 vCPUs (AMD EPYC).", "a search for a fragment's poses among spectators with the learned potential PET-MAD (90 atoms): 321 s on 16 vCPUs (AMD EPYC).", "r²SCAN+rVV10 single point on a slab in our DFT code, with a search for lower electronic states, 2 runs (88 to 90 atoms): 272 to 335 s each on 16 vCPUs (AMD EPYC, Intel Xeon).", "optB88-vdW single point on a slab in our DFT code, with a search for lower electronic states, 2 runs (88 to 90 atoms): 50 to 106 s each on 16 vCPUs (AMD EPYC, Intel Xeon).", "RPBE single point on a slab in our DFT code, with a search for lower electronic states, 2 runs (88 to 90 atoms): 38 to 56 s each on 16 vCPUs (AMD EPYC).", "rev-vdW-DF2 force constants of an adsorbate by finite differences in our DFT code (90 atoms): 632 s on 16 vCPUs (Intel Xeon)."]}